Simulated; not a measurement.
{"formula": "AuTeI", "space_group": "P2_1/c", "property": "the gap and the moments in HISS, a hybrid with two range separations", "method": {"name": "a middle-range hybrid, starting from the crystal as relaxed in r²SCAN+rVV10", "program": "dft", "run_in": "HISS", "in_general": "HISS has exact exchange only at middle range (Lucero et al., 2012). Spin–orbit coupling and zero-point motion are left out. Allowing for those, in our tests it usually beat HSE06 in main-group semiconductors above 1.5 eV (tetrahedral ones mostly within 0.3), copper and silver halides, and wide-gap ionic crystals, though there it stays too narrow. Narrower gaps were too wide, and transition-metal oxides' by up to 3 eV. The DFT code gives the levels and the moments, and our own scripts find the band edges among them.", "caveats": ["Spin–orbit coupling, which is left out, may narrow this gap. In our tests on 207 iodides, pooled over methods from PBE and r²SCAN to hybrids and G₀W₀, it took 0.2 eV off the gap in the median, and up to 0.5.", "The authors of HISS fitted its three parameters partly to the band gaps of a small set of solids, and this crystal may have been among them."]}, "notes": ["The DFT code calculated the crystal as relaxed in r²SCAN+rVV10, with no atom moved, in HISS, which has exact exchange only at middle range, on PBE: at most 36%, where two electrons are 0.8 Å apart, and none where they meet or are far apart."], "values": {"band_gap_by_HISS_in_eV": 1.54, "excess_of_the_least_direct_gap_over_the_band_gap_by_HISS_in_eV": 0.06}, "structure": {"cell": {"a": 7.282, "b": 7.672, "c": 7.309, "beta": 105.5}, "sites": [["Au", "4e", 0.0312, 0.1372, 0.2663], ["Te", "4e", 0.1764, 0.634, 0.9862], ["I", "4e", 0.3214, 0.0899, 0.1063]], "relaxed_in": "r²SCAN+rVV10", "starting_structure": "a measured one from the Crystallography Open Database"}, "notes_on_the_results": {"notes": ["Band gap (HISS): 1.54 eV, indirect, from Γ to a point near k = (0, 0.4, 0). The least direct gap is 1.60 eV, at a point near k = (0, 0.4, 0). Spin–orbit coupling, which is left out, may narrow this gap. In our tests on 207 iodides, pooled over methods from PBE and r²SCAN to hybrids and G₀W₀, it took 0.2 eV off the gap in the median, and up to 0.5. r²SCAN+rVV10's own gap is 1.05 eV, from a point near k = (0.17, 0, 0.17) to a point near k = (0, 0.4, 0), and its least direct gap is 1.12 eV. Here k is in the reciprocal axes of the conventional cell."]}, "run_times": {"this_calculation": ["HISS single point with band energies (12 atoms, 40 k-points, bands at 10 k-points): 2.2 min on 32 vCPUs (AMD EPYC)."]}}